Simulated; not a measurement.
{"formula": "SrLa2Rh4As4", "space_group": "Pmmm", "property": "orbital make-up of the electronic states", "method": {"name": "r²SCAN, with Löwdin's projections of the states", "program": "our DFT code", "known_error": "In our tests on 61 crystals, our DFT code and VASP agreed within 0.05 eV on a centre and 1 point on a share nine times in ten, but another choice of orbitals often changes a share by 10 to 60% of itself, and typically moves a centre by 0.1 eV, or by 0.3 for an early metal's d and 0.7 for a metal's p."}, "notes": ["Our DFT code projects the states on free atoms' orbitals, made orthogonal by Löwdin's method, and our own script averages over energy, so counts and shares are approximate.", "A shell's centre is the mean energy of the middle 80% of its filled states, over all its element's atoms, and its marks are the means around their 10% and 90% points. Its count includes its share of the bonds, so a formally empty shell has one too.", "Energies are from the Fermi level, and states are counted down to −12 eV, or −17 for La 5d, As 4s and As 4p. A shell may have gaps between its marks, so its centre is a mean and needn't be a level. Weight in a distant band can pull a mark far out, and the centre too.", "Densities of states are of both spins, and are converged to about 5%, except beside narrow peaks and in dips. Those at the Fermi level are averaged over about 0.1 eV, so beside a steep edge they take in its tail.", "The rest of the states lies in shells that aren't named, such as most elements' outer s, or in no orbital, as between the atoms. Most metals' empty p shells aren't projected on, so their neighbours' counts and shares take in part of that weight.", "The empty d shell of Sr is projected on for the shares, and not for the counts.", "The d shells of Sr and La are wide enough to take in part of the neighbours' states, so their weight in the filled states and at the Fermi level can be too high.", "The f shell of La is empty in the free atom, so its count is mixed in from other states, and its weight in the filled states and at the Fermi level depends much on the projection."], "values": {"filled_shells": {"La 5d": {"electrons_per_atom": 2.0, "centre_eV": -2.74, "lower_mark_eV": null, "upper_mark_eV": -0.5}, "La 4f": {"electrons_per_atom": 0.2, "centre_eV": -1.8, "lower_mark_eV": -4.4, "upper_mark_eV": -0.3}, "Rh 4d": {"electrons_per_atom": 8.4, "centre_eV": -2.43, "lower_mark_eV": -4.6, "upper_mark_eV": -1.0}, "As 4s": {"electrons_per_atom": 1.6, "centre_eV": -11.41, "lower_mark_eV": -12.5, "upper_mark_eV": -7.3}, "As 4p": {"electrons_per_atom": 3.7, "centre_eV": -3.58, "lower_mark_eV": -5.7, "upper_mark_eV": -0.7}}, "states_at_the_fermi_level_per_eV_per_atom": 0.45, "mean_states_per_eV_per_atom_in_ranges_from_the_fermi_level": {"−1.5 to 0 eV": 0.73, "−0.3 to 0 eV": 0.48, "0 to 0.3 eV": 0.41, "0 to 1.5 eV": 0.41}, "shares_at_the_fermi_level_percent": {"Rh 4d": 43, "As 4p": 27, "La 5d": 14, "Sr 4d": 5, "La 4f": 3, "As 4s": 1, "the rest": 6}, "states_at_the_fermi_level_per_eV_per_atom_of_its_element": {"Sr 4d": 0.27, "La 5d": 0.35, "La 4f": 0.068, "Rh 4d": 0.52, "As 4s": 0.015, "As 4p": 0.34}}, "structure": {"cell": {"a": 4.197, "b": 4.226, "c": 12.718}, "sites": [["Sr", "1a", 0, 0, 0], ["La", "2r", 0, 0.5, 0.2977], ["Rh", "1c", 0, 0, 0.5], ["Rh", "1h", 0.5, 0.5, 0.5], ["Rh", "2s", 0.5, 0, 0.1961], ["As", "2s", 0.5, 0, 0.3851], ["As", "2t", 0.5, 0.5, 0.1055]], "relaxed_in": "r²SCAN", "starting_structure": "a calculated one, made by putting other elements into a structure from the Materials Project or the Crystallography Open Database and relaxing it with the learned potential PET-OMat"}, "ground_state": {"method": "r²SCAN", "program": "our DFT code", "energy_above_hull_meV_per_atom": 30, "magnetic_order": "none"}, "notes_on_the_results": {"notes": ["Part of La 5d lies far down, among the s bands, which pull its lower mark down to −8.2 eV, so that isn't given as a value.", "Within 1.5 eV of the Fermi level the density of states, per eV and atom and averaged over about 0.1 eV, is highest (1.08) at the lower end of that range. Within 1.5 eV of the Fermi level it is lowest (0.25) at +0.90 eV."]}, "run_times": {"this_property": ["Our DFT code, r²SCAN single point with density of states, 2 runs (11 atoms, 243 k-points, 1,536-point k-mesh for the density of states): 41 to 47 s each on 16 vCPUs (AMD EPYC).", "Of these, the runs added for the analysis of the shells (methods run: r²SCAN) used 13 vCPU-minutes.", "Of these, the runs added for the analysis of the Fermi level (methods run: r²SCAN) used 11 vCPU-minutes.", "A calculation may also rest on runs that weren't added for it."]}}